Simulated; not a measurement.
{"formula": "Sc3InC", "space_group": "Pm-3m", "property": "Bader charges", "method": {"name": "r²SCAN, with Bader's analysis of the density", "program": "our DFT code", "known_error": "In our tests on over 100 crystals, our DFT code's and VASP's mean charges of an element differed by 0.01 e in the median, and by about 0.3 e at most, in perchlorates, where our DFT code's match a calculation with all the electrons."}, "notes": ["A Bader charge is not an oxidation state: in a salt it's usually smaller, and in an alloy it also counts how the atoms share the space.", "Our own script averages the atoms' charges, and gives any maximum of the density on a bond between two like atoms of a non-metal or metalloid to those atoms.", "Electrons between the atoms, as in an electride, count as an atom's unless the density has a maximum there."], "values": {"mean_charges_e": {"Sc": 1.55, "In": -2.28, "C": -2.38}, "mean_basin_volumes_Å3": {"Sc": 11.8, "In": 40.1, "C": 18.1}}, "structure": {"cell": {"a": 4.543}, "sites": [["Sc", "3c", 0, 0.5, 0.5], ["In", "1a", 0, 0, 0], ["C", "1b", 0.5, 0.5, 0.5]], "relaxed_in": "r²SCAN", "starting_structure": "a calculated one from the Materials Project"}, "ground_state": {"method": "r²SCAN", "program": "our DFT code", "energy_above_hull_meV_per_atom": 0, "magnetic_order": "none"}, "run_times": {"this_property": ["Our DFT code, r²SCAN single point with Bader charges (5 atoms, 11×11×11 k-mesh): 5 s on 4 vCPUs (AMD EPYC)."]}}